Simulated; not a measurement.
{"formula": "Ba7ZnBi2O2", "space_group": "I4/mmm", "property": "relaxed structure and formation energy", "method": {"name": "r²SCAN+rVV10", "program": "dft"}, "notes": ["A learned potential took the relaxation's first steps, and DFT finished it. No distortion of lower symmetry was looked for, except any that an order of spins or orbitals brings, so the crystal may be unstable against one.", "The hull is built from a list of measured and predicted phases of these elements, in the same method. Most of those were relaxed by a learned potential and then loosely by DFT, which in a few left the potential's cell as it was.", "Without spin–orbit coupling, which lowers free atoms of Tl, Pb, Bi and Po, the cohesive energy is too high.", "The states at the Fermi level are averaged over about 0.1 eV.", "A label such as Ba1 counts that element's sites, in the structure's order.", "The formation energy is relative to bcc Ba, hcp Zn, rhombohedral Bi and O₂ molecules.", "Our list of phases has no other structure of this formula, so none was compared.", "r²SCAN+rVV10 can give a metal moments that are too large, or that the real one lacks, and can choose the wrong order."], "caution": "Some of these results are doubtful; see the notes after them.", "structure": {"cell": {"a": 5.374, "c": 28.839}, "sites": [["Ba", "2a", 0, 0, 0], ["Ba", "4e", 0, 0, 0.1983], ["Ba", "8g", 0, 0.5, 0.0939], ["Zn", "2b", 0, 0, 0.5], ["Bi", "4e", 0, 0, 0.3215], ["O", "4e", 0, 0, 0.096]], "relaxed_in": "r²SCAN+rVV10", "before_relaxation": {"source": "a calculated one from the Alexandria database", "space_group": "I4/mmm", "cell": {"a": 5.369, "c": 30.778}, "sites": [["Ba", "2a", 0, 0, 0], ["Ba", "4e", 0, 0, 0.2029], ["Ba", "8g", 0, 0.5, 0.0965], ["Zn", "2b", 0, 0, 0.5], ["Bi", "4e", 0, 0, 0.3191], ["O", "4e", 0, 0, 0.0909]]}}, "values": {"formation_energy_eV_per_atom": -1.479, "energy_above_hull_meV_per_atom": 37, "cohesive_energy_eV_per_atom": 3.82, "band_gap_eV": 0.0, "states_at_fermi_level_per_eV_per_atom": 0.18, "unenhanced_sommerfeld_coefficient_mJ_per_K2_per_mol_of_atoms": 0.43, "density_g_per_cm3": 5.89, "volume_Å3_per_atom": 34.71, "magnetic_order": "ferromagnetic", "kind_of_order_is_decided_in_this_method": false, "net_moment_μB_per_formula_unit": 2.01, "formation_energy_with_spin_orbit_eV_per_atom": -1.472, "band_gap_with_spin_orbit_eV": 0.0, "states_at_fermi_level_with_spin_orbit_per_eV_per_atom": 0.19, "dimensions_of_bonding": 3, "is_polar": false, "nearest_neighbours_Å": {"Ba–O": 2.69, "Ba–Bi": 3.55, "Ba–Zn": 3.8}, "neighbours": {"Ba1": "2 O at 2.77 Å (180° apart), 4 Zn at 3.80 Å and 8 Ba at 3.81 Å", "Ba2": "1 O at 2.95 Å and 5 Bi (1 at 3.55 and 4 at 3.84 Å)", "Ba3": "2 O at 2.69 Å (177° apart), 2 Bi at 3.63 Å, 6 Ba (4 at 3.80 and 2 at 3.81 Å) and 2 Zn at 3.81 Å", "Zn": "12 Ba (4 at 3.80 and 8 at 3.81 Å) [cuboctahedron]", "Bi": "9 Ba (1 at 3.55, 4 at 3.63 and 4 at 3.84 Å)", "O": "6 Ba (4 at 2.69, 1 at 2.77 and 1 at 2.95 Å) [OBa₆ octahedron]"}, "lowest_mixture_of_other_formulas": [{"formula": "Ba4Bi2O", "space_group": "I4mm", "share_of_atoms": 0.583, "formation_energy_eV_per_atom": -1.729, "structure_is_from": "the Materials Project"}, {"formula": "Ba2Zn", "space_group": "I4/mmm", "share_of_atoms": 0.25, "formation_energy_eV_per_atom": -0.144, "structure_is_from": "the Materials Project"}, {"formula": "BaO", "space_group": "Fm-3m", "share_of_atoms": 0.167, "formation_energy_eV_per_atom": -2.831, "structure_is_from": "the Materials Project"}], "energy_above_that_mixture_meV_per_atom": 37}, "notes_on_the_results": {"notes": ["The values with spin–orbit coupling rest on a further run, with no atom moved and the spins started along c. All the others leave it out. The coupling's change in the states at the Fermi level is only rough, above all near a band's edge, since its tetrahedra aren't corrected for the bands' curvature. The states vary steeply with energy near the Fermi level, so their average can be far from the density at that level itself.", "The magnetic order is undecided, since the lowest states are too close to rank with confidence.", "It has no gap, as the valence and conduction bands overlap, by at least 0.26 eV.", "With spin–orbit coupling it has no gap, as the valence and conduction bands, of both spins together, overlap by at least 0.26 eV. Without it there is none, as they overlap by at least 0.26 eV. The two overlaps come from different k-points, so a change in them needn't all be the coupling's.", "Its bands, in r²SCAN+rVV10, touch or overlap only slightly, and that functional can close a real gap."], "on_the_method": {"known_error": "On compounds with a large volume per atom in our tests, it missed measured formation enthalpies by 0.06 eV per atom and volumes by 1.7% on average. Its competing phases and elements may have used any of our builds. Put on one zero, their energies agreed within 0.13 meV per atom in nine of ten, but about one magnetic run in fifty ended in another state."}}, "run_times": {"relaxation_and_ground_state": ["The learned potential PET-MAD, first guess at the structure, which DFT may not use (12 atoms): 17 s on 4 vCPUs (AMD EPYC).", "r²SCAN+rVV10 single point, 2 runs (12 atoms): 14 s (25 k-points, spin-polarised) and 15 s (100 k-points, light settings) on 4 vCPUs (AMD EPYC).", "r²SCAN+rVV10 single point, 11 runs (spin-polarised): from 10 s (12 atoms, 100 k-points, light settings) to 2.5 min (48 atoms, 128 k-points, light settings) on 16 vCPUs (AMD EPYC), summing to 6.1 min.", "r²SCAN+rVV10 relaxation (12 atoms, 100 k-points, spin-polarised, 6 steps): 24 s on 16 vCPUs (AMD EPYC).", "r²SCAN+rVV10 single point with band energies, 3 runs (12 atoms, 256 k-points, spin-polarised): from 18 s (bands at 11 k-points) to 23 s (bands at 65 k-points) on 16 vCPUs (AMD EPYC), summing to 61 s.", "r²SCAN+rVV10 single point with density of states (12 atoms, 49 k-points, 392-point k-mesh for the density of states, spin-polarised): 21 s on 16 vCPUs (AMD EPYC).", "r²SCAN+rVV10+SOC single point with density of states (12 atoms, 49 k-points, 392-point k-mesh for the density of states): 49 s on 16 vCPUs (AMD EPYC).", "r²SCAN+rVV10+SOC single point with band energies (12 atoms, 49 k-points, bands at 14 k-points): 18 s on 16 vCPUs (AMD EPYC).", "Together these used 2.5 vCPU-hours."]}}